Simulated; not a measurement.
{"formula": "La2RuCu3Ge4", "space_group": "P-4m2", "property": "Bader charges", "method": {"name": "r²SCAN, with Bader's analysis of the density", "program": "our DFT code", "known_error": "In our tests on over 100 crystals, our DFT code's and VASP's mean charges of an element differed by 0.01 e in the median, and by about 0.3 e at most, in perchlorates, where our DFT code's match a calculation with all the electrons."}, "notes": ["Sites are numbered by element in the order of the structure's list, and are given only where an element's atoms differ by 0.05 e or more.", "A Bader charge is not an oxidation state: in a salt it's usually smaller, and in an alloy it also counts how the atoms share the space.", "Our own script averages the atoms' charges, and gives any maximum of the density on a bond between two like atoms of a non-metal or metalloid to those atoms.", "Electrons between the atoms, as in an electride, count as an atom's unless the density has a maximum there."], "caution": "The crystal's structure or ground state is in some doubt; see the notes after the results.", "values": {"mean_charges_e": {"La": 1.54, "Ru": -0.6, "Cu": -0.27, "Ge": -0.42}, "charges_of_unlike_sites_e": {"Cu1": -0.13, "Cu2": -0.33, "Ge1": -0.4, "Ge2": -0.39, "Ge3": -0.45}, "mean_basin_volumes_Å3": {"La": 21.3, "Ru": 19.8, "Cu": 14.7, "Ge": 18.9}}, "structure": {"cell": {"a": 4.243, "c": 10.107}, "sites": [["La", "2g", 0, 0.5, 0.2526], ["Ru", "1a", 0, 0, 0], ["Cu", "1b", 0.5, 0.5, 0], ["Cu", "2g", 0, 0.5, 0.6265], ["Ge", "1c", 0.5, 0.5, 0.5], ["Ge", "1d", 0, 0, 0.5], ["Ge", "2g", 0, 0.5, 0.8717]], "relaxed_in": "r²SCAN", "starting_structure": "a calculated one from the Alexandria database"}, "ground_state": {"method": "r²SCAN", "program": "our DFT code", "energy_above_hull_meV_per_atom": 88, "magnetic_order": "antiferromagnetic"}, "notes_on_the_results": {"notes": ["The remaining notes are on the crystal's structure and ground state.", "Only some starts reach its moments, and DFT often gives such a metal moments that the real one lacks, so this one's may not be real.", "The ground state leaves out spin–orbit coupling, which is strong on Ru, and can change or remove the moments, and with them the order and any gap."]}, "run_times": {"this_property": ["Our DFT code, r²SCAN single point with Bader charges (20 atoms, 243 k-points, spin-polarised): 3.0 min on 16 vCPUs (Intel Xeon)."]}}